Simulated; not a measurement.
{"formula": "Ti9Zn2Ga", "space_group": "P4/mmm", "property": "magnetic ground state among collinear orders", "method": {"name": "r²SCAN", "program": "dft", "known_error": "On metals with no moment on V to Ni or in an f shell in our tests, it told rightly whether a magnet has a net moment or is an antiferromagnet in 4 of 7, gave moments to 7 of 18 that have no magnetic order, and made weak magnets' moments several times too large. Its competing phases and elements may have used any of our builds. Put on one zero, their energies agreed within 0.13 meV per atom in nine of ten, but about one magnetic run in fifty ended in another state."}, "notes": ["The moments are spins alone, and a site's is that within a sphere whose radius is about 0.4 of its atom's shortest bond.", "A label such as Ti2 counts that element's sites, in the structure's order.", "r²SCAN can give a metal moments that are too large, or that the real one lacks, and can choose the wrong order."], "caution": "Some of these results are doubtful; see the notes after them.", "structure": {"cell": {"a": 4.022, "c": 11.981}, "sites": [["Ti", "1a", 0, 0, 0], ["Ti", "2e", 0, 0.5, 0.5], ["Ti", "2g", 0, 0, 0.3339], ["Ti", "4i", 0, 0.5, 0.1662], ["Zn", "2h", 0.5, 0.5, 0.3338], ["Ga", "1c", 0.5, 0.5, 0]], "relaxed_in": "r²SCAN", "starting_structure": "a calculated one from the Alexandria database"}, "values": {"magnetic_order": "antiferromagnetic", "kind_of_order_is_decided_in_this_method": true, "net_moment_μB_per_formula_unit": 0.0, "site_moments_μB": {"Ti2": [0.61, -0.61], "Ti4": [0.57, -0.57]}, "list_of_orders": [{"order": "the ground state's order (spins opposed in all of the Ti2–Ti2 pairs at 2.83 Å, all of the Ti4–Ti4 pairs at 3.99 Å, none at 4.00 Å and all of the Ti2–Ti4 pairs at 4.01 Å)", "energy_meV_per_magnetic_atom": -13.6}, {"order": "spins opposed in all of the Ti2–Ti2 pairs at 2.83 Å, all of the Ti4–Ti4 pairs at 3.99 Å, none at 4.00 Å and half of the Ti2–Ti4 pairs at 4.01 Å (0.5 μB on Ti)", "energy_meV_per_magnetic_atom": -5.7}, {"order": "spins opposed in all of the Ti2–Ti2 pairs at 2.83 Å, none of the Ti4–Ti4 pairs at 3.99 Å, none at 4.00 Å and all of the Ti2–Ti4 pairs at 4.01 Å (0.4 μB on Ti)", "energy_meV_per_magnetic_atom": -5.2}, {"order": "no moments", "energy_meV_per_magnetic_atom": 0}]}, "ground_state": {"method": "r²SCAN", "program": "dft", "energy_above_hull_meV_per_atom": 14}, "notes_on_the_results": {"notes": ["By their coarse meshes of k-points, the list's energies can be several meV off.", "Spins are opposed in all of the Ti2–Ti2 pairs at 2.84 Å and in all of the Ti4–Ti4 pairs at 2.84 Å.", "This is the lowest state found from 14 collinear starts. The list's distances and energies, per magnetic atom, are from rougher runs with fewer k-points, on the structure relaxed from parallel spins. With the two compared states relaxed and with the full k-points, this state lies 14.4 meV per magnetic atom below the state without moments. The atoms that count as magnetic here are 2/3 of the Ti."]}}